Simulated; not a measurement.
{"formula": "Sc3US6", "space_group": "P2_1/m", "property": "refractive index and optical absorption", "method": {"name": "r²SCAN by independent particles, moved to HSE06's gap, without excitons, local fields, phonons or spin–orbit coupling", "program": "dft", "known_error": "We have no test on magnets, and in our tests on 54 other crystals with direct gaps over 1.2 eV, it missed the refractive index measured below the gap by 3% on average."}, "notes": ["In a magnet one shift for all transitions is crude, and those within an ion's own shell, which colour many such crystals, are missing. With uranium, spin–orbit coupling could lower the edge by anything from almost nothing to about 1.2 eV, and no value from this spectrum is corrected for that. If p, d or f levels of uranium form a band edge, spin–orbit coupling mixes them, which can brighten a weak or forbidden transition, though not one that parity forbids. r²SCAN misplaces the f levels of uranium, so the transitions from or to them are unreliable.", "Spin–orbit coupling, which is left out, splits a partly filled f shell, and may change the gap and this spectrum markedly.", "The onsets share the error of HSE06's gap. We have no test on such magnets, and in our tests on four magnetic dioxides of actinides HSE06 missed the measured gap by 0.3 eV on average.", "Coordinates of k are in the reciprocal axes of the conventional cell.", "The remaining notes are on the crystal's structure and ground state.", "A partly filled 5f shell has several states in r²SCAN, and a calculation can end in one that is up to 0.1 eV per atom above the lowest, with another gap and another ranking of the magnetic orders.", "The ground state's moments on uranium are the spins alone, without the orbital moments that spin–orbit coupling brings. The real moments on uranium, and their order, may be quite different, or they may vanish.", "r²SCAN puts the filled 5f levels of uranium too high and the empty ones too low, so the real gap may be much wider than r²SCAN's.", "r²SCAN can choose the wrong magnetic order, or give one to a crystal that really has none."], "caution": "Some of these results are doubtful; see the notes after them.", "values": {"refractive_index_at_long_wavelengths": 3.81, "electronic_permittivity": 14.5, "refractive_index_at_589_nm": 2.9, "refractive_index_at_589_nm_by_polarisation": {"along b": 2.78, "nearly perpendicular to the ab plane": 2.91, "at 4° from a": 3.02}, "birefringence_at_long_wavelengths": 1.293, "birefringence_at_589_nm": 0.233, "abbe_number": null, "onset_of_direct_absorption_at_1_per_μm_eV": 0.47, "onset_above_band_gap_eV": 0.01, "onset_of_direct_absorption_at_10_per_μm_eV": 0.52, "direct_absorption_at_589_nm_per_μm": 6.3, "efficiency_of_an_ideal_solar_cell_0.5_μm_thick_by_direct_absorption_percent": 12.7}, "structure": {"cell": {"a": 10.664, "b": 3.774, "c": 10.85, "beta": 109.38}, "sites": [["Sc", "2e", 0.0562, 0.25, 0.1631], ["Sc", "2e", 0.3398, 0.25, 0.9109], ["Sc", "2e", 0.8224, 0.25, 0.5009], ["U", "2e", 0.4478, 0.25, 0.3001], ["S", "2e", 0.0238, 0.25, 0.3865], ["S", "2e", 0.1092, 0.25, 0.9429], ["S", "2e", 0.3784, 0.25, 0.5354], ["S", "2e", 0.5814, 0.25, 0.9118], ["S", "2e", 0.702, 0.25, 0.2507], ["S", "2e", 0.7714, 0.25, 0.7316]], "relaxed_in": "r²SCAN", "starting_structure": "a calculated one from the Alexandria database"}, "ground_state": {"method": "r²SCAN", "program": "dft", "energy_above_hull_meV_per_atom": 18, "magnetic_order": "antiferromagnetic"}, "notes_on_the_results": {"notes": ["Every transition is moved up by 0.10 eV, which makes the least direct gap 0.47 eV, as in HSE06. That is also its band gap, to within 0.02 eV.", "The transition across r²SCAN's least direct gap, at a point near k = (0.33, 0, 0.36), is weak: its Kane energy 2|p|²/m is 0.41 eV, as a mean over polarisations. The first transition at that point whose mean Kane energy is 1 eV or more lies 2.86 eV higher. But absorption is strong just above that gap, so the transition across the least direct gap doesn't describe the edge.", "The polarisations' onsets lie close together: their spread, from where one reaches 1 per μm to where all do, is 0.03 eV.", "Up to 7 eV, the mean ε₂, smoothed by 0.1 eV, has peaks of 13 at 0.6 eV and 8.9 at 4.1 eV.", "Light of 589 nm lies above the direct gap, so the index there is the real part of a complex one, which we haven't tested and which can change fast with the wavelength. The mean index rises by 0.3853 from 656 to 486 nm, for an Abbe number of 5.0, which doesn't count, since the crystal absorbs at or near those wavelengths.", "Sunlight (AM1.5G) offers 66.8 mA/cm² above the band gap of 0.46 eV, of which a film 500 nm thick on a mirror, with no reflection at its front, absorbs 66.7. With only the radiative loss of a perfect absorber with that gap, a film's efficiency would be 12.7%."]}, "run_times": {"this_property": ["HSE06 single point with band energies, 2 runs (20 atoms, 18 k-points, bands at 9 k-points, spin-polarised): 15 to 27 min each on 16 vCPUs (Intel Xeon).", "PBEsol+U single point, 2 runs (20 atoms, 8 k-points, spin-polarised): 25 s to 1.9 min each on 4 vCPUs (Intel Xeon).", "PBEsol+U search for the lowest filling of the orbitals (20 atoms, 8 k-points, spin-polarised, light settings): 5.9 min on 4 vCPUs (Intel Xeon).", "r²SCAN single point with independent-particle optics, 2 runs (20 atoms, 90 k-points, spin-polarised): 2.1 min (1 k-point for the optics, 79 empty bands) and 67 min (133 empty bands, k·p interpolation between the k-points) on 16 vCPUs (Intel Xeon).", "Together these used 30 vCPU-hours."]}}